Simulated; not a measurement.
{"material": "amorphous SiO₂/largely crystalline HfO₂ with an oxide layer of 75% Zr and 25% Pb", "family": "dipole layers between amorphous silica and largely crystalline hafnia", "design": {"dopant": "Zr", "codopant": "Pb", "share": 25}, "added_cations_1e14_per_cm2": {"Pb": 1.81, "Zr": 5.44}, "method": "Learned potentials made this structure. NEP89 quenched the two films, and PET-MAD relaxed them, and then, with every mass set to 25 u, melted the middle of the stack at 5000 K, held it at 3200 K for 4.5 ps, cooled it to 1400 K in 9 ps and then to 100 K, and relaxed it. r²SCAN at 500 eV (PAW, Γ point, dipole correction) then relaxed it for up to 12 steps, towards 0.12 eV/Å. Atoms tagged 0 stayed where the potentials put them, and those tagged 2 moved as one body. The undoped stacks' and crystalline oxides' values were calculated beforehand in the DFT code, with the same PAW files. A threshold shift is the vacuum step of a blank, which is the same stack with a layer of HfO₂, less this stack's.", "check_against_measurements": "This method missed its check: for six elements, differences between mean shifts were 0.32 V off, where 0.25 was allowed and predicting no change gives 0.44. That supports a large change's direction, and not its size. The other quantities are unchecked. No measured shift was compared for Pb. No measured shift was compared for Zr.", "limits": "There is no silicon channel, gate metal or fixed charge, and the layer was put at the interface by hand. The potentials have no explicit long-range electrostatics. PET-MAD's energies favour large dipoles more than r²SCAN's do, so it probably exaggerates differences between layers. The slab's free faces can set its gap. The melt's height is fixed by an assumed volume for each oxide, which the added thickness mostly repeats.", "note": "This is one small glass. Its step scatters from glass to glass by 0.6 to 1.2 V, depending on the layer, so only the mean of many is a prediction. A state's shares are as the DFT code divides it among the atoms, and another division would give other shares.", "zero_of_the_shifts": "The blank only adds HfO₂ to HfO₂, which should shift nothing, yet its vacuum step lies 0.26 ± 0.05 V from that of the stack with no layer, for an unknown cause. So the zero of these shifts is unsure by about that much, and those from the blank were mostly more negative than the measured ones. This layer's mean shift is negative from the blank and positive from the stack with no layer, so the calculation doesn't show which way it moves a threshold.", "threshold_shift_of_all_cells_V": {"mean": -0.246, "standard_error": 0.059, "cells": 128, "mean_from_the_stack_with_no_layer": 0.019}, "r2SCAN": {"vacuum_step_hafnia_less_silica_eV": -1.518, "slab_gap_eV": 3.5, "highest_filled_state_shares": {"O": 0.87, "Si": 0.02, "Hf": 0.01, "Pb": 0.08, "Zr": 0.02}, "lowest_empty_state_shares": {"O": 0.45, "Si": 0.0, "Hf": 0.55, "Pb": 0.0, "Zr": 0.0}, "threshold_shift_V": -0.344, "largest_force_left_eV_per_angstrom": 0.102, "dopants": {"Pb": {"effective_coordination_number": 3.79, "oxygen_bond_angstrom": 2.408, "share_of_its_oxygens_on_Si": 0.22, "share_of_its_oxygens_on_Hf": 0.67}, "Zr": {"effective_coordination_number": 5.58, "oxygen_bond_angstrom": 2.096, "share_of_its_oxygens_on_Si": 0.28, "share_of_its_oxygens_on_Hf": 0.68}}, "Si_O_Si_bridges": 43, "oxygens_on_one_Si": 10, "O_O_bonds": 0}, "structure_from_the_learned_potentials": {"cell_angstrom": [10.5, 10.5, 29.0], "elements": "O O O O Si O Si O O O O O Si O O Si Si Si O Si Si O O O Si O Si O O Si O O O Si O O O O O Si Si O O Si O O O O O Si Si O O O O O O Si Si O Si O O O Si Si O O Si O O Si O Hf Hf O O O O O O O O O O O O Hf O O Hf Hf O O O Hf Hf O O Hf O Hf Hf O Hf Hf Hf Hf O O Hf O Hf O O O O O O O O O O Hf O O O O Hf Hf Hf Hf O O O O Hf O Hf O O Hf O O O Pb O O Zr O O O O Pb Zr O O O O Zr O O O Zr Zr Zr", "tags": "0100111100100001010001101111000100100000111011001000101111110001101011012121122222111221122212221112111211211122221211112111212221121222222121111111111111111111111111", "positions_angstrom": [[7.958, 3.794, 7.489], [6.321, 8.742, 9.872], [5.118, 6.359, 5.189], [9.864, 5.05, 5.938], [2.952, 9.556, 9.453], [0.812, 2.752, 9.579], [3.364, 4.129, 10.985], [7.718, 10.353, 12.117], [9.252, 0.925, 7.64], [0.346, 1.408, 5.507], [4.872, 3.662, 11.44], [6.62, 9.999, 7.503], [1.799, 3.466, 8.451], [5.679, 4.941, 7.278], [5.818, 0.955, 5.33], [0.094, 7.558, 12.008], [1.825, 1.175, 6.185], [6.659, 7.403, 10.722], [1.164, 7.209, 6.396], [4.845, 2.131, 5.881], [5.746, 4.946, 5.645], [6.513, 3.802, 9.546], [7.238, 2.428, 11.654], [1.703, 10.051, 6.19], [0.825, 1.278, 10.282], [5.272, 6.59, 10.749], [7.941, 9.028, 12.972], [5.359, 0.754, 11.25], [5.318, 7.782, 7.519], [0.31, 5.913, 6.97], [3.46, 8.271, 5.844], [2.626, 3.175, 12.101], [8.858, 8.914, 8.669], [5.643, 9.071, 8.452], [3.285, 8.344, 10.458], [2.117, 8.838, 8.269], [7.311, 4.863, 5.18], [4.976, 3.59, 5.129], [1.847, 2.175, 7.473], [2.095, 8.552, 6.671], [9.258, 7.446, 9.243], [9.359, 8.327, 12.739], [7.648, 0.69, 9.691], [9.296, 1.217, 6.011], [0.134, 6.1, 12.745], [3.103, 3.811, 9.386], [4.357, 10.012, 8.77], [9.771, 6.56, 7.995], [7.934, 6.774, 9.945], [6.4, 3.652, 7.962], [5.002, 7.804, 5.919], [8.697, 2.614, 5.435], [10.39, 7.49, 10.4], [8.28, 0.032, 5.461], [10.259, 0.186, 9.796], [0.345, 1.597, 11.787], [2.993, 5.697, 11.221], [8.92, 0.026, 8.929], [6.969, 0.899, 11.148], [1.416, 8.335, 12.411], [6.719, 10.214, 5.866], [3.318, 1.574, 5.607], [5.481, 2.404, 7.391], [10.296, 0.07, 13.99], [0.775, 1.066, 13.238], [8.514, 4.124, 5.992], [2.264, 0.418, 10.098], [6.064, 8.851, 5.241], [6.482, 3.777, 11.161], [7.09, 4.972, 12.047], [1.253, 4.799, 7.702], [3.822, 7.105, 11.367], [6.293, 2.445, 22.048], [8.047, 0.976, 20.185], [7.758, 2.442, 23.44], [10.099, 0.853, 20.132], [6.051, 7.158, 15.203], [1.04, 5.945, 22.051], [1.04, 9.449, 22.047], [1.043, 2.448, 22.057], [9.016, 9.458, 21.85], [3.804, 7.699, 23.806], [5.217, 0.794, 20.194], [2.149, 10.125, 15.729], [0.885, 4.567, 15.439], [6.61, 4.19, 23.87], [3.767, 9.459, 21.851], [0.786, 2.417, 19.584], [5.81, 0.929, 15.834], [3.802, 4.197, 23.817], [5.18, 7.693, 22.341], [7.762, 5.942, 23.439], [7.745, 2.529, 19.171], [1.365, 7.698, 23.859], [9.018, 2.446, 21.858], [5.174, 0.695, 22.34], [0.091, 6.197, 14.698], [0.745, 2.794, 17.703], [4.48, 10.167, 13.74], [10.424, 0.698, 22.342], [5.398, 5.776, 17.822], [4.005, 1.281, 12.602], [5.377, 9.417, 19.203], [6.615, 7.693, 23.866], [3.964, 6.029, 19.436], [5.334, 2.834, 15.95], [7.763, 9.447, 23.436], [4.023, 2.454, 19.669], [5.821, 8.943, 17.323], [2.386, 1.286, 19.706], [2.512, 5.945, 23.436], [6.29, 9.444, 22.051], [2.511, 2.446, 23.445], [9.05, 4.197, 23.813], [2.94, 6.401, 17.411], [1.358, 0.695, 23.869], [0.2, 5.842, 17.899], [5.012, 2.693, 17.98], [2.448, 7.228, 19.901], [5.141, 4.248, 20.156], [9.049, 0.694, 23.815], [10.47, 4.171, 20.249], [7.971, 5.598, 18.994], [9.79, 5.968, 19.633], [6.607, 0.695, 23.865], [2.674, 4.096, 19.201], [3.8, 0.698, 23.813], [1.362, 4.199, 23.871], [10.427, 7.698, 22.338], [6.677, 4.1, 18.495], [1.714, 9.001, 19.855], [10.426, 4.194, 22.345], [10.43, 7.772, 20.268], [9.017, 5.948, 21.854], [9.054, 7.699, 23.807], [3.77, 5.943, 21.854], [2.511, 9.45, 23.435], [3.767, 2.45, 21.859], [5.174, 4.191, 22.345], [1.12, 7.746, 15.327], [6.291, 5.941, 22.054], [2.262, 8.537, 16.919], [3.833, 8.204, 15.535], [3.433, 3.95, 16.17], [4.186, 2.463, 14.16], [0.14, 0.644, 16.112], [3.384, 9.318, 18.582], [5.593, 4.696, 14.694], [1.663, 4.593, 17.365], [8.616, 6.052, 14.9], [2.241, 0.334, 12.902], [7.471, 9.243, 14.481], [7.359, 9.948, 19.285], [7.4, 7.232, 17.172], [5.641, 9.537, 15.33], [7.001, 3.687, 16.631], [0.808, 9.132, 18.14], [1.111, 2.262, 14.295], [3.989, 7.675, 12.845], [4.3, 6.096, 15.75], [6.967, 7.774, 12.321], [2.933, 5.718, 14.311], [5.19, 7.62, 20.106], [2.658, 8.93, 13.854], [6.948, 5.882, 13.867], [2.532, 3.775, 14.231]]}, "structure_after_r2SCAN": {"cell_angstrom": [10.5, 10.5, 29.0], "elements": "O O O O Si O Si O O O O O Si O O Si Si Si O Si Si O O O Si O Si O O Si O O O Si O O O O O Si Si O O Si O O O O O Si Si O O O O O O Si Si O Si O O O Si Si O O Si O O Si O Hf Hf O O O O O O O O O O O O Hf O O Hf Hf O O O Hf Hf O O Hf O Hf Hf O Hf Hf Hf Hf O O Hf O Hf O O O O O O O O O O Hf O O O O Hf Hf Hf Hf O O O O Hf O Hf O O Hf O O O Pb O O Zr O O O O Pb Zr O O O O Zr O O O Zr Zr Zr", "tags": "0100111100100001010001101111000100100000111011001000101111110001101011012121122222111221122212221112111211211122221211112111212221121222222121111111111111111111111111", "positions_angstrom": [[7.958, 3.794, 7.489], [6.319, 8.739, 9.871], [5.118, 6.359, 5.189], [9.864, 5.05, 5.938], [2.963, 9.536, 9.453], [0.825, 2.745, 9.582], [3.394, 4.08, 10.962], [7.845, 10.278, 12.074], [9.252, 0.925, 7.64], [0.346, 1.408, 5.507], [4.9, 3.623, 11.421], [6.62, 9.999, 7.503], [1.799, 3.466, 8.451], [5.679, 4.941, 7.278], [5.818, 0.955, 5.33], [0.112, 7.464, 11.993], [1.825, 1.175, 6.185], [6.661, 7.387, 10.696], [1.164, 7.209, 6.396], [4.845, 2.131, 5.881], [5.746, 4.946, 5.645], [6.536, 3.766, 9.541], [7.265, 2.37, 11.656], [1.703, 10.051, 6.19], [0.858, 1.269, 10.281], [5.292, 6.554, 10.722], [7.996, 8.957, 12.962], [5.434, 0.648, 11.282], [5.318, 7.782, 7.519], [0.31, 5.913, 6.97], [3.46, 8.271, 5.844], [2.648, 3.111, 12.059], [8.858, 8.914, 8.669], [5.643, 9.071, 8.452], [3.305, 8.306, 10.44], [2.117, 8.838, 8.269], [7.311, 4.863, 5.18], [4.976, 3.59, 5.129], [1.847, 2.175, 7.473], [2.095, 8.552, 6.671], [9.244, 7.439, 9.232], [9.393, 8.18, 12.814], [7.683, 0.675, 9.686], [9.296, 1.217, 6.011], [0.179, 5.987, 12.688], [3.125, 3.778, 9.364], [4.357, 10.012, 8.77], [9.771, 6.56, 7.995], [7.919, 6.754, 9.903], [6.4, 3.652, 7.962], [5.002, 7.804, 5.919], [8.697, 2.614, 5.435], [10.364, 7.474, 10.398], [8.28, 0.032, 5.461], [10.306, 0.173, 9.773], [0.376, 1.57, 11.786], [3.014, 5.646, 11.192], [8.952, 0.02, 8.926], [7.033, 0.835, 11.156], [1.434, 8.25, 12.377], [6.719, 10.214, 5.866], [3.318, 1.574, 5.607], [5.481, 2.404, 7.391], [10.283, 0.001, 13.936], [0.799, 0.983, 13.218], [8.514, 4.124, 5.992], [2.298, 0.405, 10.111], [6.064, 8.851, 5.241], [6.511, 3.718, 11.148], [7.132, 4.918, 12.012], [1.253, 4.799, 7.702], [3.841, 7.055, 11.341], [6.299, 2.345, 21.967], [8.064, 0.834, 20.111], [7.764, 2.343, 23.359], [10.125, 0.749, 20.054], [6.078, 7.072, 15.158], [1.046, 5.846, 21.97], [1.046, 9.35, 21.966], [1.048, 2.349, 21.976], [9.022, 9.359, 21.769], [3.81, 7.599, 23.726], [5.238, 0.689, 20.119], [2.149, 9.999, 15.674], [0.924, 4.486, 15.354], [6.616, 4.091, 23.789], [3.773, 9.36, 21.77], [0.804, 2.32, 19.514], [5.819, 0.817, 15.785], [3.808, 4.097, 23.736], [5.186, 7.594, 22.26], [7.768, 5.842, 23.358], [7.758, 2.404, 19.128], [1.371, 7.598, 23.778], [9.024, 2.346, 21.777], [5.18, 0.596, 22.259], [0.097, 6.098, 14.638], [0.751, 2.693, 17.636], [4.478, 10.065, 13.716], [10.43, 0.599, 22.261], [5.413, 5.649, 17.756], [4.026, 1.159, 12.577], [5.387, 9.302, 19.137], [6.621, 7.594, 23.785], [3.968, 5.923, 19.356], [5.365, 2.727, 15.902], [7.768, 9.347, 23.355], [4.037, 2.347, 19.6], [5.841, 8.824, 17.275], [2.399, 1.179, 19.631], [2.518, 5.846, 23.355], [6.295, 9.345, 21.97], [2.517, 2.347, 23.364], [9.056, 4.098, 23.733], [2.955, 6.288, 17.361], [1.364, 0.596, 23.788], [0.232, 5.746, 17.824], [5.023, 2.584, 17.915], [2.473, 7.15, 19.835], [5.159, 4.134, 20.089], [9.055, 0.595, 23.734], [10.491, 4.076, 20.174], [8.003, 5.481, 18.917], [9.816, 5.865, 19.553], [6.613, 0.596, 23.784], [2.685, 3.98, 19.13], [3.806, 0.599, 23.732], [1.368, 4.1, 23.79], [10.433, 7.598, 22.257], [6.698, 3.988, 18.438], [1.72, 8.919, 19.792], [10.432, 4.095, 22.264], [10.446, 7.673, 20.192], [9.023, 5.848, 21.773], [9.06, 7.6, 23.726], [3.776, 5.843, 21.773], [2.517, 9.35, 23.354], [3.773, 2.351, 21.778], [5.18, 4.092, 22.264], [1.146, 7.627, 15.264], [6.297, 5.842, 21.974], [2.276, 8.414, 16.873], [3.852, 8.095, 15.509], [3.457, 3.841, 16.119], [4.235, 2.363, 14.102], [0.142, 0.528, 16.066], [3.406, 9.217, 18.516], [5.646, 4.6, 14.665], [1.681, 4.477, 17.283], [8.631, 5.937, 14.881], [2.246, 0.231, 12.874], [7.494, 9.186, 14.457], [7.382, 9.818, 19.205], [7.458, 7.135, 17.106], [5.652, 9.425, 15.292], [7.038, 3.561, 16.591], [0.827, 9.044, 18.075], [1.176, 2.146, 14.297], [4.015, 7.597, 12.827], [4.339, 5.99, 15.711], [6.999, 7.747, 12.284], [3.004, 5.607, 14.257], [5.207, 7.506, 20.028], [2.663, 8.831, 13.83], [6.973, 5.803, 13.827], [2.575, 3.674, 14.172]]}, "run_times": ["melt and quench of 2 cells with the learned potential PET-MAD, 64 runs (166 atoms): 2,293 to 5,320 s each on 4 vCPUs (AMD EPYC, Intel Xeon).", "r²SCAN relaxation, 128 runs (166 atoms): 128 to 1,080 s each on 16 vCPUs (AMD EPYC, Intel Xeon).", "HSE06 single point, 4 runs (166 atoms): 468 to 737 s each on 16 vCPUs (AMD EPYC, Intel Xeon)."]}